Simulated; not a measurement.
{"formula": "Ti3AuH3", "space_group": "Pm-3n", "property": "orbital make-up of the electronic states", "method": {"name": "r²SCAN, with Löwdin's projections of the states", "program": "our DFT code", "known_error": "In our tests on 61 crystals, our DFT code and VASP agreed within 0.05 eV on a centre and 1 point on a share nine times in ten, but another choice of orbitals often changes a share by 10 to 60% of itself, and typically moves a centre by 0.1 eV, or by 0.3 for an early metal's d and 0.7 for a metal's p."}, "notes": ["Our DFT code projects the states on free atoms' orbitals, made orthogonal by Löwdin's method, and our own script averages over energy, so counts and shares are approximate.", "A shell's centre is the mean energy of the middle 80% of its filled states, over all its element's atoms, and its marks are the means around their 10% and 90% points. Its count includes its share of the bonds, so a formally empty shell has one too.", "Energies are from the Fermi level, and states are counted down to −12 eV, or −17 for Ti 3d. A shell may have gaps between its marks, so its centre is a mean and needn't be a level. Weight in a distant band can pull a mark far out, and the centre too.", "Densities of states are of both spins, and are converged to about 5%, except beside narrow peaks and in dips. Those at the Fermi level are averaged over about 0.1 eV, so beside a steep edge they take in its tail.", "The rest of the states lies in shells that aren't named, such as most elements' outer s, or in no orbital, as between the atoms. Most metals' empty p shells aren't projected on, so their neighbours' counts and shares take in part of that weight.", "These states are calculated without spin–orbit coupling, which would split Au 5d."], "structure": {"cell": {"a": 5.269}, "sites": [["Ti", "6c", 0.25, 0, 0.5], ["Au", "2a", 0, 0, 0], ["H", "6d", 0.25, 0.5, 0]], "relaxed_in": "r²SCAN", "starting_structure": "a calculated one from the Materials Project"}, "values": {"filled_shells": {"Ti 3d": {"electrons_per_atom": 3.0, "centre_eV": -2.08, "lower_mark_eV": -6.2, "upper_mark_eV": -0.4}, "Au 5d": {"electrons_per_atom": 9.5, "centre_eV": -5.02, "lower_mark_eV": -6.0, "upper_mark_eV": -4.4}, "H 1s": {"electrons_per_atom": 1.2, "centre_eV": -6.62, "lower_mark_eV": -8.2, "upper_mark_eV": -4.0}}, "states_at_the_fermi_level_per_eV_per_atom": 0.34, "mean_states_per_eV_per_atom_in_ranges_from_the_fermi_level": {"−1.5 to 0 eV": 0.6, "−0.3 to 0 eV": 0.38, "0 to 0.3 eV": 0.35, "0 to 1.5 eV": 0.53}, "shares_at_the_fermi_level_percent": {"Ti 3d": 90, "Au 5d": 5, "H 1s": 1, "the rest": 5}, "states_at_the_fermi_level_per_eV_per_atom_of_its_element": {"Ti 3d": 0.71, "Au 5d": 0.11, "H 1s": 0.005}}, "ground_state": {"method": "r²SCAN", "program": "our DFT code", "energy_above_hull_meV_per_atom": 0, "magnetic_order": "none"}, "notes_on_the_results": {"notes": ["Within 1.5 eV of the Fermi level the density of states, per eV and atom and averaged over about 0.1 eV, is highest (1.29) at −1.00 eV. It stays above half of that from −1.23 to −0.73 eV. Within 1.5 eV of the Fermi level it is lowest (0.18) at +0.95 eV."]}, "run_times": {"this_property": ["Our DFT code, r²SCAN single point with density of states (14 atoms, 7×7×7 k-mesh, 13×13×13 k-mesh for the density of states): 8 s on 16 vCPUs (AMD EPYC)."]}}